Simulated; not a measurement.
{"material": "amorphous Hf₅₄La₄₆ oxide", "family": "optical oxide films and glasses", "design": {"base": "Hf", "second": "La", "second_percent": 46, "third": null, "third_percent": 0, "fourth": null, "fourth_percent": 0}, "nominal_atomic_percent": {"Hf": 19.49, "La": 16.61, "O": 63.9}, "method": "One cell of this glass, which learned potentials quenched from the melt and DFT then relaxed. One cell's values scatter about the glass's. Springs kept the hot anions from pairing. So fast a quench leaves more disorder than a real glass has, and the composition may really crystallise or unmix. VASP then calculated the cells in r²SCAN+rVV10 at one k-point, without spin. A cell counts as relaxed if no force is over 0.15 eV/Å. A learned potential proposes how the ions follow a strain or a field, and directions in which it slides are pinned. That can leave one cell's modulus a fifth too high. The moduli are Voigt's averages, an upper bound. Neighbours are counted within 1.32 times the cation's usual distance to its three nearest anions, and their means are over the cations. The mean bond length averages each kind of bond's median. The formation energy is from the elements' crystals and molecules, whose runs had their own cutoff and k-meshes, with no correction. The electrons' responses are plain r²SCAN's. The spectrum is of independent electrons on a finer mesh, with the empty bands raised by HSE06's shift. Tauc's line is fitted where α is 30,000 to 200,000 per cm, and no gap is given where it ends well below the cells' lowest transitions. The index is at 633 nm, from ε∞ in a finite field, with that spectrum's dispersion.", "check_against_measurements": {"summary": "Against measurements on dense films and bulk glasses of oxides and oxynitrides, this method's mean error, and its root-mean-square error in a change, were: density 1% low and 5% (45 cases); Young's modulus 18% low and 21% (29 cases); index 1% high and 3% (34 cases); dielectric constant κ 3% low and 37% (76 cases); Tauc gap 13% low and 23% (31 cases, and 1 with no value). Over amorphous materials of all sorts, they were 1% high and 2% for 50 bond lengths, and 1% high and 13% for 53 coordination numbers. No formation energy or thermal conductivity was compared.", "properties": {"density": {"bar": "met", "least_change_taken_as_resolved": "12%"}, "Young's modulus": {"bar": "missed, with an error in a change of 21% (23% among films), against a bar of 11% and 64% for predicting no change", "least_change_taken_as_resolved": "26%"}, "refractive index": {"bar": "missed, with an error in a change of 4.1% among films, against a bar of 3.5% and 19% for predicting no change", "least_change_taken_as_resolved": "7%"}, "dielectric constant κ": {"bar": "missed, with an error in a change of 37% (45% among films), against a bar of 15% and 90% for predicting no change", "least_change_taken_as_resolved": "57%"}, "Tauc gap": {"bar": "missed, with an error in a change of 23%, against a bar of 9% and 39% for predicting no change", "least_change_taken_as_resolved": "26%"}, "mean bond length": {"bar": "missed, with an error in a change of 2.7% among films, against a bar of 2% and 22% for predicting no change", "least_change_taken_as_resolved": "4%"}, "mean coordination number": {"bar": "missed, with an error in a change of 13% (15% among films), against a bar of 10% and 69% for predicting no change", "least_change_taken_as_resolved": "17%"}}}, "known_limit": "In the comparison with measurements, five of nine films with much La or Zr had a calculated κ of 1.6 to 1.8 times the measured one, though two of LaLuO₃ had a third too little. So a rise in κ that comes from adding either may not be real.", "atoms_in_the_cell": {"Hf": 19, "La": 16, "O": 62}, "density_g_per_cm3": 7.884, "youngs_modulus_gpa": 110.649, "mean_coordination": 6.629, "mean_bond_length_angstrom": 2.293, "formation_energy_ev_per_atom": -3.786, "static_dielectric_constant": 22.233, "refractive_index": 2.065, "tauc_gap_ev": 5.515, "bulk_modulus_gpa": 104.336, "shear_modulus_gpa": 41.81, "electronic_dielectric_constant": 4.142, "hse06_gap_between_levels_at_gamma_ev": 5.371, "failures": [], "structure_from_the_learned_potential": {"cubic_cell_side_angstrom": 11.191, "positions_angstrom": {"Hf": [[3.969, 6.406, 3.099], [0.598, 7.173, 8.323], [3.27, 1.237, 0.657], [3.788, 1.475, 4.306], [8.394, 6.864, 7.465], [6.506, 0.827, 5.935], [9.819, 8.5, 11.026], [10.317, 8.334, 5.194], [9.987, 4.621, 5.22], [9.664, 0.946, 4.907], [6.682, 1.485, 2.616], [4.495, 9.504, 2.302], [1.667, 0.737, 6.847], [2.29, 7.693, 5.378], [2.495, 4.38, 6.191], [5.572, 8.17, 5.229], [4.646, 10.2, 7.642], [7.055, 4.96, 9.634], [10.314, 5.198, 10.527]], "La": [[2.11, 6.193, 0.155], [9.946, 1.369, 0.613], [5.993, 4.457, 5.376], [4.655, 2.417, 8.429], [8.215, 9.528, 2.726], [1.284, 3.848, 2.954], [6.321, 7.899, 10.95], [1.984, 10.131, 9.966], [5.182, 3.978, 1.002], [6.641, 0.183, 10.494], [9.727, 10.467, 8.207], [1.218, 2.817, 9.681], [4.308, 6.757, 8.198], [8.591, 2.493, 8.077], [0.901, 10.601, 2.967], [8.284, 5.692, 2.544]], "O": [[9.821, 6.762, 9.12], [6.524, 2.634, 6.881], [2.295, 7.613, 9.409], [8.387, 0.545, 6.653], [4.917, 0.043, 3.336], [5.309, 1.563, 1.072], [4.309, 0.917, 6.32], [9.12, 7.571, 3.846], [10.667, 1.351, 3.14], [6.155, 8.461, 3.348], [6.556, 3.028, 9.778], [8.305, 5.23, 11.123], [2.652, 10.467, 7.748], [3.859, 0.479, 10.004], [2.102, 0.472, 4.826], [6.069, 0.379, 8.186], [0.525, 4.322, 0.61], [3.949, 8.467, 6.585], [2.834, 1.947, 2.538], [10.097, 3.277, 9.891], [5.716, 5.466, 2.814], [9.496, 2.777, 5.795], [0.749, 3.924, 5.38], [6.008, 9.972, 6.059], [10.169, 6.318, 6.355], [0.676, 0.678, 8.718], [1.231, 1.101, 0.237], [11.013, 0.322, 6.27], [7.968, 0.479, 1.4], [5.942, 9.801, 0.965], [2.237, 2.661, 7.398], [9.086, 8.673, 6.827], [0.902, 8.539, 4.14], [2.919, 10.406, 1.351], [8.822, 0.831, 9.815], [3.637, 8.469, 3.934], [11.165, 8.957, 9.425], [2.17, 6.017, 4.206], [3.477, 3.489, 4.728], [3.997, 7.616, 1.409], [10.344, 4.764, 3.286], [9.951, 10.12, 4.266], [7.287, 3.25, 2.099], [8.12, 4.809, 7.909], [3.325, 3.054, 10.822], [6.758, 6.98, 6.268], [8.331, 7.802, 1.089], [11.058, 6.906, 0.336], [7.743, 0.542, 4.166], [5.234, 5.593, 10.398], [10.395, 9.98, 1.051], [4.497, 6.37, 5.133], [4.322, 4.528, 7.369], [6.914, 6.886, 8.897], [8.074, 4.971, 4.722], [0.748, 8.362, 6.668], [8.247, 9.3, 10.014], [2.145, 6.258, 6.98], [5.787, 2.202, 4.383], [3.14, 5.012, 1.884], [4.966, 8.998, 9.189], [0.847, 5.313, 9.305]]}}, "structure_relaxed_by_dft": {"cubic_cell_side_angstrom": 11.164, "positions_angstrom": {"Hf": [[3.947, 6.364, 3.098], [0.592, 7.15, 8.283], [3.243, 1.252, 0.649], [3.77, 1.455, 4.299], [8.374, 6.852, 7.432], [6.491, 0.813, 5.914], [9.806, 8.47, 10.998], [10.316, 8.342, 5.169], [9.979, 4.617, 5.225], [9.642, 0.949, 4.893], [6.667, 1.49, 2.607], [4.484, 9.465, 2.288], [1.657, 0.736, 6.842], [2.293, 7.678, 5.368], [2.503, 4.397, 6.142], [5.55, 8.16, 5.208], [4.632, 10.178, 7.617], [7.05, 4.948, 9.602], [10.29, 5.192, 10.515]], "La": [[2.139, 6.137, 0.125], [9.917, 1.399, 0.608], [5.977, 4.439, 5.365], [4.628, 2.406, 8.403], [8.202, 9.517, 2.7], [1.25, 3.789, 2.94], [6.317, 7.874, 10.935], [1.979, 10.09, 9.962], [5.192, 3.981, 0.977], [6.622, 0.181, 10.45], [9.72, 10.437, 8.185], [1.195, 2.821, 9.641], [4.323, 6.749, 8.163], [8.561, 2.477, 8.045], [0.921, 10.606, 2.93], [8.255, 5.69, 2.565]], "O": [[9.783, 6.75, 9.112], [6.498, 2.626, 6.857], [2.298, 7.585, 9.386], [8.369, 0.536, 6.625], [4.899, 0.02, 3.339], [5.268, 1.588, 1.102], [4.29, 0.903, 6.314], [9.096, 7.566, 3.854], [10.655, 1.396, 3.133], [6.151, 8.431, 3.329], [6.515, 3.028, 9.781], [8.273, 5.22, 11.112], [2.643, 10.441, 7.746], [3.865, 0.496, 9.985], [2.099, 0.436, 4.832], [6.07, 0.382, 8.15], [0.491, 4.265, 0.608], [3.932, 8.469, 6.564], [2.762, 1.868, 2.554], [10.044, 3.287, 9.843], [5.703, 5.443, 2.83], [9.477, 2.776, 5.789], [0.749, 3.901, 5.366], [5.995, 9.948, 6.032], [10.195, 6.306, 6.381], [0.663, 0.675, 8.701], [1.214, 1.1, 0.239], [10.98, 0.325, 6.257], [7.956, 0.484, 1.401], [5.943, 9.784, 0.973], [2.223, 2.668, 7.371], [9.068, 8.652, 6.804], [0.916, 8.515, 4.102], [2.914, 10.366, 1.314], [8.796, 0.834, 9.784], [3.642, 8.441, 3.924], [11.146, 8.922, 9.398], [2.156, 5.974, 4.228], [3.48, 3.475, 4.687], [3.985, 7.578, 1.403], [10.293, 4.741, 3.286], [9.945, 10.115, 4.248], [7.292, 3.251, 2.102], [8.099, 4.798, 7.879], [3.294, 3.069, 10.799], [6.705, 6.97, 6.281], [8.328, 7.771, 1.084], [11.065, 6.886, 0.336], [7.729, 0.538, 4.147], [5.219, 5.598, 10.364], [10.392, 9.963, 1.036], [4.448, 6.356, 5.147], [4.307, 4.522, 7.352], [6.914, 6.87, 8.881], [8.064, 5.006, 4.771], [0.759, 8.372, 6.648], [8.241, 9.282, 9.992], [2.133, 6.253, 6.971], [5.768, 2.187, 4.367], [3.13, 4.966, 1.889], [4.967, 8.991, 9.175], [0.835, 5.285, 9.27]]}}, "run_times": ["melt and quench on the learned potential PET-MAD-S 1.6 (with VASP's single points, to correct its pressure), 6 runs (97 atoms): 4,872 to 12,311 s each on 4 vCPUs (AMD EPYC, Intel Xeon).", "r²SCAN+rVV10 relaxation in VASP, 6 runs (97 atoms): 567 to 5,102 s each on 16 vCPUs (AMD EPYC, Intel Xeon).", "r²SCAN response to a field in VASP, 4 runs (97 atoms): 1,496 to 4,645 s each on 16 vCPUs (AMD EPYC, Intel Xeon).", "r²SCAN+rVV10 force constants in VASP, 4 runs (97 atoms): 1,140 to 1,672 s each on 16 vCPUs (AMD EPYC, Intel Xeon).", "r²SCAN+rVV10 elastic constants in VASP, 6 runs (97 atoms): 1,439 to 3,985 s each on 16 vCPUs (AMD EPYC, Intel Xeon).", "HSE06 levels in VASP, 4 runs (97 atoms): 322 to 660 s each on 16 vCPUs (AMD EPYC, Intel Xeon).", "r²SCAN optical spectrum in VASP, 4 runs (97 atoms): 1,257 to 1,383 s each on 16 vCPUs (AMD EPYC)."]}